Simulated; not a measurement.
{"formula": "KFeNbSe3", "space_group": "P2_1/m", "property": "relaxed structure and formation energy", "method": {"name": "r²SCAN", "program": "dft", "known_error": "On compounds other than oxides and halides in our tests, it missed measured formation enthalpies by 0.06 eV per atom and volumes by 1.6% on average. Its competing phases and elements may have used any of our builds. Put on one zero, their energies agreed within 0.13 meV per atom in nine of ten, but about one magnetic run in fifty ended in another state."}, "notes": ["A learned potential took the relaxation's first steps, and DFT finished it. No distortion of lower symmetry was looked for, except any that an order of spins or orbitals brings, so the crystal may be unstable against one.", "The hull is built from a list of measured and predicted phases of these elements, in the same method. Most of those were relaxed by a learned potential and then loosely by DFT, which in a few left the potential's cell as it was.", "In our tests the cohesive energies of 22 transition metals missed by 0.4 eV per atom on average, and a compound carries its elements' errors in proportion.", "A label such as Se1 counts that element's sites, in the structure's order.", "Our list of phases has no other structure of this formula, so none was compared.", "Its gap is called direct or indirect in the zone of the magnetic cell, which is twice as large as the crystal's primitive cell and folds its bands.", "r²SCAN's large moments can open a gap in a chalcogenide or pnictide of Fe, Co or Ni that is really a metal, as FeSe is, though a real gap may also be over twice as wide.", "r²SCAN can choose the wrong magnetic order, or give one to a crystal that really has none.", "r²SCAN puts the magnetic metals Cr, Fe and Co too low in energy beside many of their compounds, so this crystal's energy above the hull may be too high."], "caution": "Some of these results are doubtful; see the notes after them.", "values": {"formation_energy_eV_per_atom": -0.993, "energy_above_hull_meV_per_atom": 28, "cohesive_energy_eV_per_atom": 4.25, "band_gap_eV": 0.27, "gap_is_direct": false, "least_direct_gap_eV": 0.48, "density_g_per_cm3": 5.0, "volume_Å3_per_atom": 23.5, "magnetic_order": "antiferromagnetic", "kind_of_order_is_decided_in_this_method": false, "net_moment_μB_per_formula_unit": 0.0, "dimensions_of_bonding": 3, "is_polar": false, "nearest_neighbours_Å": {"Fe–Se": 2.41, "Nb–Se": 2.59, "K–Se": 3.22}, "neighbours": {"K": "8 Se at 3.22 to 4.01 Å and 2 K at 3.70 Å", "Fe": "4 Se (1 at 2.41 and 3 at 2.50 Å), 2 Fe at 2.67 Å and 2 Nb at 2.82 Å [FeSe₄ tetrahedron, angles 95 to 117°]", "Nb": "6 Se at 2.59 to 2.74 Å and 2 Fe at 2.82 Å [NbSe₆ octahedron, angles 79 to 107°]", "Se1": "1 Fe at 2.41 Å, 2 Nb at 2.62 Å and 3 K (2 at 3.30 and 1 at 3.59 Å)", "Se2": "3 Nb (2 at 2.68 and 1 at 2.74 Å) and 2 K at 3.22 Å", "Se3": "3 Fe at 2.50 Å, 1 Nb at 2.59 Å and 3 K (2 at 3.33 and 1 at 4.01 Å)"}, "shortest_distances_of_other_pairs_Å": {"Nb–Nb": 3.7}, "lowest_mixture_of_other_formulas": [{"formula": "KNb2Se4", "space_group": "Pbcm", "share_of_atoms": 0.583, "formation_energy_eV_per_atom": -1.217, "structure_is_by_analogy": true}, {"formula": "KFe2Se3", "space_group": "Cmcm", "share_of_atoms": 0.2, "formation_energy_eV_per_atom": -0.782, "structure_is_from": "the Materials Project"}, {"formula": "K3Fe2Se4", "space_group": "Pnma", "share_of_atoms": 0.15, "formation_energy_eV_per_atom": -1.036, "structure_is_from": "the Materials Project"}, {"formula": "Fe", "share_of_atoms": 0.067}], "energy_above_that_mixture_meV_per_atom": 28}, "structure": {"cell": {"a": 8.623, "b": 3.703, "c": 9.774, "beta": 115.35}, "sites": [["K", "2e", 0.2495, 0.25, 0.2605], ["Fe", "2e", 0.0839, 0.25, 0.6037], ["Nb", "2e", 0.7047, 0.25, 0.1786], ["Se", "2e", 0.1007, 0.25, 0.8562], ["Se", "2e", 0.5375, 0.25, 0.8689], ["Se", "2e", 0.7636, 0.25, 0.4613]], "relaxed_in": "r²SCAN", "before_relaxation": {"source": "a calculated one from the Alexandria database", "space_group": "P2_1/m", "cell": {"a": 8.831, "b": 3.639, "c": 9.854, "beta": 116.12}, "sites": [["K", "2e", 0.2465, 0.25, 0.2555], ["Fe", "2e", 0.0838, 0.25, 0.6036], ["Nb", "2e", 0.7066, 0.25, 0.1801], ["Se", "2e", 0.1011, 0.25, 0.855], ["Se", "2e", 0.5367, 0.25, 0.8693], ["Se", "2e", 0.7717, 0.25, 0.4631]]}}, "notes_on_the_results": {"notes": ["Through its 4 Se, Fe shares edges with 2 Fe and 2 Nb, and corners with 2 Fe (Fe–Se–Fe 95°) and 1 Nb. Through its 6 Se, Nb shares edges with 2 Fe and 4 Nb, and a corner with 1 Fe. That count leaves out K.", "The formation energy is relative to bcc K, ferromagnetic bcc Fe, bcc Nb and trigonal Se.", "The magnetic order is undecided, since the lowest states are too close to rank with confidence.", "The gap depends on the order: in r²SCAN and on the same k-points, another state, with a net moment of 2.0 μB per formula unit, has a gap that is 0.16 eV narrower."]}, "run_times": {"relaxation_and_ground_state": ["The learned potential PET-OMat, first guess at the structure, which DFT may not use (12 atoms): 11 s on 4 vCPUs (AMD EPYC).", "r²SCAN single point, 2 runs (12 atoms, spin-polarised): 49 s (40 k-points) and 82 s (72 k-points, light settings) on 4 vCPUs (Intel Xeon).", "r²SCAN relaxation (12 atoms, 140 k-points, spin-polarised, 6 steps): 42 s on 16 vCPUs (Intel Xeon).", "r²SCAN single point, 17 runs (spin-polarised): from 6 s (24 atoms, 36 k-points, light settings) to 93 s (48 atoms, 24 k-points, light settings) on 16 vCPUs, summing to 8.3 min.", "r²SCAN single point, 6 runs (12 atoms, 72 k-points, light settings): from 18 s to 50 s (spin-polarised) on 4 vCPUs (Intel Xeon), summing to 3.5 min.", "r²SCAN single point with band energies, 3 runs (24 atoms, 72 k-points, spin-polarised): from 69 s (bands at 30 k-points) to 2.3 min (bands at 90 k-points) on 16 vCPUs (Intel Xeon), summing to 5.0 min.", "Together these used 4.1 vCPU-hours."]}}